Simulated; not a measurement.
{"formula": "MgTiW(PO4)3", "space_group": "Cc", "property": "lattice thermal conductivity", "of": {"temperature_K": 600}, "method": {"name": "the phonons' Boltzmann equation with three-phonon, four-phonon and isotope scattering but none by spins, and wave-like tunnelling between branches, on forces from r²SCAN+U", "program": "The DFT code, phono3py 4.13 and FourPhonon 1.3, with our own scripts for the force constants", "known_error": "Our test against measurement left out runs that failed such a check."}, "notes": ["The crystal is taken as perfectly ordered, and any mixing of its elements on one kind of site, as in a solid solution, would usually lower the conductivity, and greatly if their masses differ widely.", "The forces are those of the ferrimagnetic state that was calculated, at 0 K. Heat that the spins carry is left out, and so is their scattering of phonons. That scattering would lower the lattice's part, above all where the spins are disordered. In our test at 300 K, MnF₂, MnO and MnTe, and NiO and Fe₂O₃ with a U, came out at 0.7 to 1.4 times their measured conductivities, but Cr₂O₃ at 3.4 times.", "An element's sites are numbered in the order in which the structure lists them.", "Wavevectors q are in the reciprocal axes of the conventional cell.", "The values leave out spin–orbit coupling.", "The remaining notes are on the crystal's structure and ground state.", "The gap in r²SCAN+U may be too narrow, but a U on Mo or W can also open a gap in a crystal that is really a metal.", "The magnetic orders were compared without spin–orbit coupling, which is strong on W, and can change which is lowest.", "r²SCAN+U can choose the wrong magnetic order, or give one to a crystal that really has none.", "A U can give moments to a compound with one d electron that really has none, as it does the metal SrVO₃, and VO₂, whose ions really pair.", "With a U, an order of the d orbitals can distort a crystal far more than it really does."], "caution": "Some of these results are doubtful; see the notes after them.", "values": {"conductivity_W_per_m_K": null}, "structure": {"cell": {"a": 14.649, "b": 8.663, "c": 8.592, "beta": 124.04}, "sites": [["Mg", "4a", 0, 0.2499, 0], ["Ti", "4a", 0.1433, 0.2502, 0.8672], ["W", "4a", 0.3556, 0.248, 0.6494], ["P", "4a", 0.0991, 0.3971, 0.4637], ["P", "4a", 0.2466, 0.0476, 0.258], ["P", "4a", 0.3957, 0.3977, 0.0578], ["O", "4a", 0.0126, 0.3264, 0.2654], ["O", "4a", 0.0805, 0.4277, 0.9484], ["O", "4a", 0.0867, 0.3374, 0.6152], ["O", "4a", 0.1564, 0.1508, 0.102], ["O", "4a", 0.1942, 0.0504, 0.8323], ["O", "4a", 0.2089, 0.3483, 0.4952], ["O", "4a", 0.2837, 0.3602, 0.018], ["O", "4a", 0.3036, 0.0518, 0.6877], ["O", "4a", 0.3415, 0.151, 0.4122], ["O", "4a", 0.4067, 0.3463, 0.9003], ["O", "4a", 0.4164, 0.4233, 0.5712], ["O", "4a", 0.4821, 0.3271, 0.2505]], "relaxed_in": "r²SCAN+U (U = 1.4 eV on Ti and 3 eV on W)", "starting_structure": "a calculated one from the Alexandria database"}, "ground_state": {"method": "r²SCAN+U", "program": "dft", "energy_above_hull_meV_per_atom": 35, "magnetic_order": "ferrimagnetic", "kind_of_order_is_decided_in_this_method": false}, "notes_on_the_results": {"notes": ["Those differ slightly, which adds to the error of any difference between the runs, and can by itself fail a check.", "The conductivity isn't settled, since the fitted force constants miss the cubic forces by 25.1%, where the limit is 25%. That is a failure of the fit, which in a magnet or a metal can come of the electrons changing their state as the atoms move.", "The solution itself came to 1.42 W/(m K), as a mean over directions. That and the figures below may be far off, and count as no values. The force constants were fitted to the forces in 138 randomly displaced supercells, with Born charges found by perturbation theory with PBEsol+U, on the crystal as relaxed in that, with a U of 4 eV on Ti and 6.2 eV on W.", "By direction, the solution came to 1.39 W/(m K) along a, 1.39 along b and 1.43 along c, and its principal values are 1.38, 1.39 and 1.48. The lowest lies 14° from a.", "The heat capacity is 2.86 MJ/(m³ K). In displacements as large as classical thermal motion's, the cubic forces are 19% of the harmonic ones. The strongest bonds set that figure, which says little of a loosely held atom. Over all the modes, most of which carry little heat, the phonons' widths are on average 6.2% of their frequencies. Four-phonon collisions make 25% of the scattering of those that carry the heat.", "Half of the heat is carried by phonons below 57 cm⁻¹, and nine tenths below 295, in a spectrum that reaches 1246 and whose widest gap runs from 692 to 869. Half is carried by free paths of over 7.2 nm, in modes that hold 0.40% of the heat capacity. Half is carried by phonons that are faster than 2.9 km/s, and half by those that live longer than 2.0 ps. These medians follow whichever modes still carry the heat, so more scattering can raise them.", "By frequency, in steps of 100 cm⁻¹ from zero, the shares of the heat are 74, 12, 4, 3, 1 and 1%, with 5% above 600. By branch, counted from the lowest at each wavevector, the first 6 carry 23, 29, 15, 2, 2 and 1%, and the other 102 together 27%.", "These are the 8 modes with the largest shares of the heat on this mesh of 150 wavevectors, each with its number of equivalent wavevectors, its frequency, speed and lifetime, and their joint share: branch 3 at q = (1/3, 0, −1/5), ×2, 54 cm⁻¹, 5.9 km/s, 3.4 ps, 4.4%; branch 1 at q = (1/3, 0, 0), ×2, 32 cm⁻¹, 3.4 km/s, 8.5 ps, 3.8%; branch 2 at q = (1/3, 1/5, −1/5), ×4, 41 cm⁻¹, 3.1 km/s, 6.1 ps, 3.6%; branch 2 at q = (1/3, 0, 0), ×2, 32 cm⁻¹, 3.3 km/s, 8.1 ps, 3.5%; branch 2 at q = (0, 0, 1/5), ×2, 33 cm⁻¹, 3.6 km/s, 6.5 ps, 3.3%; branch 3 at q = (0, 0, 1/5), ×2, 62 cm⁻¹, 5.5 km/s, 2.7 ps, 3.2%; branch 2 at q = (0, 1/5, 0), ×2, 28 cm⁻¹, 3.4 km/s, 7.9 ps, 3.1%; branch 1 at q = (1/3, 1/5, −1/5), ×4, 38 cm⁻¹, 3.1 km/s, 5.0 ps, 3.0%. The modes nearest Γ also stand for the longer waves that the mesh misses, so their shares, and those of the lowest frequencies, depend on the mesh. The four-phonon rates are sampled at random, so the lifetime and share of a mode that is scattered mostly that way can be far off.", "It would be 17% higher without four-phonon scattering, the same with one isotope of each element, and the same by relaxation times, which treat every collision as resisting the flow. Tunnelling between modes gives 58% of it, or 0.82 W/(m K), which is left out of the shares of the heat above. Our own correction for the longest sound waves, which phono3py's mesh samples poorly, gives 8% of the conductivity. In grains of 100 nm, whose walls scatter every phonon, it is 1.35 W/(m K), or 95% as much. That includes 0.82 W/(m K) of tunnelling, which was calculated again with the walls' scattering added to the modes' widths. Of the heat in those grains, tunnelling aside, half is carried below 59 cm⁻¹ and nine tenths below 337, and the lowest three branches carry 64%. With tunnelling, the conductivity within such a grain is 1.31 W/(m K) along a, 1.34 along b and 1.36 along c. Tunnelling isn't calculated again for the mean values without four-phonon scattering and with one isotope of each element, but is held at 0.82 W/(m K).", "By the fitted force constants, the lowest optical mode at Γ is 79 cm⁻¹, with 62% of its kinetic energy on O (17% on O5 and 12% on O3), 20% on W and 12% on Ti; and the lowest mode of the waves that double the cell, at q = (1/2, 1/2, 0), is 56 cm⁻¹, with 50% of its kinetic energy on O, 30% on W and 11% on P. A mode can be low because its atoms are heavy, so these shares needn't show which atom is held most loosely.", "At 600 K its phonons are strongly damped. Heat then also shifts their frequencies, which is left out, and can change the value by a third or more.", "A separate calculation of its harmonic spectrum, by frozen waves, found no imaginary mode at its own wavevectors.", "The remaining notes are on the crystal's structure and ground state.", "The crystal's relaxation began in space group R3c with 36 atoms in the primitive cell, and didn't keep that symmetry.", "The lowest calculated mixture of competing phases rests on the fitted energy of W, with which that metal's compounds are usually off by 0.1 eV for each of its atoms, and seldom by over 0.3. Alloys and other metal-rich compounds of W are left out in r²SCAN+U, and one of them might lower the mixture.", "The magnetic order is undecided, since the lowest states are too close to rank with confidence.", "The gap depends on the order: in r²SCAN+U and on the same k-points, another state, with opposed spins and no net moment, has a gap that is 0.07 eV wider."]}, "run_times": {"this_property": ["Drawing of randomly displaced supercells: 6 s on 4 vCPUs (AMD EPYC).", "r²SCAN+U single point, 132 runs (spin-polarised): from 24 s (108 atoms, 4 k-points) to 23 min (180 atoms, 4 k-points) on 16 vCPUs, summing to 8.6 h.", "r²SCAN+U single point (108 atoms, 4 k-points, spin-polarised): 2.1 min on 32 vCPUs (Intel Xeon).", "r²SCAN+U single point, 8 runs (spin-polarised): from 4.0 min (108 atoms, 2×2×2 k-mesh) to 48 min (108 atoms, 4 k-points) on 16 vCPUs, summing to 2.1 h.", "r²SCAN+U single point, 5 runs (4 k-points, spin-polarised): from 49 min (144 atoms) to 2.6 h (180 atoms) on 32 vCPUs (Intel Xeon), summing to 8.7 h.", "r²SCAN+U single point, with its SCF unconverged, 5 runs (4 k-points, spin-polarised): from 16 min to 45 min (both of those: 180 atoms) on 16 vCPUs, summing to 2.7 h.", "PBEsol+U single point (36 atoms, 24 k-points, spin-polarised): 4.2 min on 4 vCPUs (Intel Xeon).", "PBEsol+U search for the lowest filling of the orbitals (36 atoms, 6 k-points, spin-polarised, light settings): 3.5 min on 4 vCPUs (Intel Xeon).", "PBEsol+U single point (36 atoms, 24 k-points, spin-polarised): 48 s on 4 vCPUs (Intel Xeon).", "PBEsol+U relaxation, 2 runs (36 atoms, spin-polarised): 24 s (96 k-points, 2 steps) and 25 s (24 k-points, 9 steps) on 16 vCPUs (AMD EPYC).", "PBEsol+U single point with band energies, 2 runs (36 atoms, 96 k-points, spin-polarised): 41 s (bands at 74 k-points) and 78 s (bands at 37 k-points) on 16 vCPUs.", "PBEsol+U DFPT permittivity and Born charges with their ground state (36 atoms, 36 k-points, 4×4×4 k-mesh for the field's response in a reduced basis, spin-polarised): 9.6 min on 16 vCPUs (Intel Xeon).", "phono3py and FourPhonon, phonon Boltzmann transport with three-phonon scattering and randomly sampled four-phonon processes, after a fit of force constants to given forces (36 atoms, 150 three-phonon q-points): 32 min on 32 vCPUs (AMD EPYC).", "Together these used 516 vCPU-hours."]}}